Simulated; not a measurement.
{"formula": "LaFe6Sn6", "space_group": "P6/mmm", "property": "magnetic ground state among collinear orders", "method": {"name": "r²SCAN", "program": "dft", "known_error": "On metals of V to Ni other than oxides and halides in our tests, it told rightly whether a magnet has a net moment or is an antiferromagnet in 82 of 96, made strong magnets' net moments 14% too large on average, and gave moments to 13 of 22 that have no magnetic order. Its competing phases and elements may have used any of our builds. Put on one zero, their energies agreed within 0.13 meV per atom in nine of ten, but about one magnetic run in fifty ended in another state."}, "notes": ["The moments are spins alone, and a site's is that within a sphere whose radius is about 0.4 of its atom's shortest bond.", "A label such as Sn2 counts that element's sites, in the structure's order.", "The values with spin–orbit coupling rest on a further run, with no atom moved and the spins started along c. All the others leave it out.", "r²SCAN puts the magnetic metals Cr, Fe and Co too low in energy beside many of their compounds, so one that has been made can seem unstable, most of all where that element is among its competing phases. r²SCAN puts grey tin, the reference for Sn, about 0.1 eV per atom too far below white tin, the metal (against the real difference in Mehl et al., arXiv:2010.07168). So a metal's formation energy can be about 0.1 eV too high for each Sn atom, as our fit to measured intermetallics also finds, with a wide scatter. That changes its energy above the hull only where elemental Sn is a competing phase.", "Plain r²SCAN's moments in the antiferromagnetic metals that we tested were about right where the measured ones are large, but 1 to 2 μB too high where those are about 2 μB or less. Plain r²SCAN also gives moments, small or large, to many metals that have no magnetic order."], "caution": "Some of these results are doubtful; see the notes after them.", "values": {"magnetic_order": "antiferromagnetic", "kind_of_order_is_decided_in_this_method": true, "net_moment_μB_per_formula_unit": 0.0, "site_moments_μB": {"Fe": [2.85, -2.85], "Sn2": [0.05, -0.05], "Sn3": [0.07, -0.07]}, "with_spin_orbit": {"sizes_of_spin_moments_μB": {"Fe": 2.85}}, "without_it_on_the_same_k_points": {"sizes_of_spin_moments_μB": {"Fe": 2.85}}, "list_of_orders": [{"order": "the ground state's order (spins opposed in none of the Fe–Fe pairs at 2.75 Å, all at 4.52 Å and none at 4.56 Å)", "energy_meV_per_magnetic_atom": -5.3}, {"order": "parallel spins", "energy_meV_per_magnetic_atom": 0}, {"order": "spins opposed in none of the Fe–Fe pairs at 2.75 Å, all at 4.52 Å and all at 4.56 Å", "energy_meV_per_magnetic_atom": 1.9}, {"order": "spins opposed in none of the Fe–Fe pairs at 2.75 Å, none at 4.52 Å and all at 4.56 Å", "energy_meV_per_magnetic_atom": 9.1}]}, "structure": {"cell": {"a": 5.497, "c": 9.079}, "sites": [["La", "1a", 0, 0, 0], ["Fe", "6i", 0.5, 0, 0.2472], ["Sn", "2c", "1/3", "2/3", 0], ["Sn", "2d", "1/3", "2/3", 0.5], ["Sn", "2e", 0, 0, 0.3416]], "relaxed_in": "r²SCAN", "starting_structure": "a guess, made by putting other elements into a known structure and scaling its cell"}, "ground_state": {"method": "r²SCAN", "program": "dft", "energy_above_hull_meV_per_atom": 125}, "notes_on_the_results": {"notes": ["By their coarse meshes of k-points, the list's energies can be several meV off.", "Spins are parallel out to 2.75 Å, and opposed in all of the Fe–Fe pairs at 4.49 Å and in none at 4.59 Å. The spins form (001) layers 4.6 Å apart, two up and two down.", "This is the lowest state found from 14 collinear starts. The list's distances and energies, per Fe, are from rougher runs with fewer k-points, on the structure relaxed from parallel spins. With the two compared states relaxed and with the full k-points, this state lies 5.8 meV per Fe below parallel spins. The list leaves out further states, from +120 up."]}}